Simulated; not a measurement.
{"formula": "Mg4Pd15Sn", "space_group": "P4/mmm", "property": "relaxed structure and formation energy", "method": {"name": "r²SCAN", "program": "dft", "known_error": "On alloys and other crystals with few anions or none in our tests, it missed measured formation enthalpies by 0.05 eV per atom and volumes by 1.5% on average. Its competing phases and elements may have used any of our builds. Put on one zero, their energies agreed within 0.13 meV per atom in nine of ten, but about one magnetic run in fifty ended in another state."}, "notes": ["A learned potential took the relaxation's first steps, and DFT finished it. No distortion of lower symmetry was looked for, except any that an order of spins or orbitals brings, so the crystal may be unstable against one.", "The values with spin–orbit coupling rest on a further run, with no atom moved. All the others leave it out.", "The hull is built from a list of measured and predicted phases of these elements, in the same method. Most of those were relaxed by a learned potential and then loosely by DFT, which in a few left the potential's cell as it was.", "In our tests the cohesive energies of 22 transition metals missed by 0.4 eV per atom on average, and a compound carries its elements' errors in proportion.", "The states at the Fermi level are averaged over about 0.1 eV.", "A label such as Mg1 counts that element's sites, in the structure's order.", "The formation energy is relative to hcp Mg, fcc Pd (ferromagnetic in r²SCAN, unlike the real metal; the moments lower that metal by about 10 meV per Pd atom) and grey Sn.", "Our list of phases has no other structure of this formula, so none was compared.", "r²SCAN puts grey tin, the reference for Sn, about 0.1 eV per atom too far below white tin, the metal (against the real difference in Mehl et al., arXiv:2010.07168). So a metal's formation energy can be about 0.1 eV too high for each Sn atom, as our fit to measured intermetallics also finds, with a wide scatter. That changes its energy above the hull only where elemental Sn is a competing phase."], "structure": {"cell": {"a": 3.954, "c": 19.66}, "sites": [["Mg", "2g", 0, 0, 0.2021], ["Mg", "2g", 0, 0, 0.4004], ["Pd", "1c", 0.5, 0.5, 0], ["Pd", "2e", 0, 0.5, 0.5], ["Pd", "2h", 0.5, 0.5, 0.2028], ["Pd", "2h", 0.5, 0.5, 0.4012], ["Pd", "4i", 0, 0.5, 0.1022], ["Pd", "4i", 0, 0.5, 0.3018], ["Sn", "1a", 0, 0, 0]], "relaxed_in": "r²SCAN", "before_relaxation": {"source": "a calculated one from the Alexandria database", "space_group": "P4/mmm", "cell": {"a": 3.996, "c": 19.797}, "sites": [["Mg", "2g", 0, 0, 0.202], ["Mg", "2g", 0, 0, 0.4007], ["Pd", "1c", 0.5, 0.5, 0], ["Pd", "2e", 0, 0.5, 0.5], ["Pd", "2h", 0.5, 0.5, 0.2026], ["Pd", "2h", 0.5, 0.5, 0.4013], ["Pd", "4i", 0, 0.5, 0.1023], ["Pd", "4i", 0, 0.5, 0.3019], ["Sn", "1a", 0, 0, 0]]}}, "values": {"formation_energy_eV_per_atom": -0.465, "energy_above_hull_meV_per_atom": 12, "cohesive_energy_eV_per_atom": 4.05, "band_gap_eV": 0.0, "states_at_fermi_level_per_eV_per_atom": 0.82, "unenhanced_sommerfeld_coefficient_mJ_per_K2_per_mol_of_atoms": 1.94, "density_g_per_cm3": 9.79, "volume_Å3_per_atom": 15.36, "magnetic_order": "none", "formation_energy_with_spin_orbit_eV_per_atom": -0.462, "band_gap_with_spin_orbit_eV": 0.0, "states_at_fermi_level_with_spin_orbit_per_eV_per_atom": 0.81, "dimensions_of_bonding": 3, "is_polar": false, "nearest_neighbours_Å": {"Mg–Pd": 2.77, "Pd–Pd": 2.77, "Pd–Sn": 2.8}, "neighbours": {"Mg1 and Mg2": "12 Pd at 2.77 to 2.80 Å [cuboctahedron]", "Pd1": "4 Sn at 2.80 Å and 8 Pd at 2.82 Å [cuboctahedron]", "Pd2, Pd3, Pd4 and Pd6": "8 Pd at 2.77 to 2.80 Å and 4 Mg at 2.77 to 2.80 Å [cuboctahedron]", "Pd5": "2 Mg at 2.79 Å, 8 Pd (6 at 2.80 and 2 at 2.82 Å) and 2 Sn at 2.82 Å [cuboctahedron]", "Sn": "12 Pd (4 at 2.80 and 8 at 2.82 Å) [cuboctahedron]"}, "shortest_distances_of_other_pairs_Å": {"Mg–Mg": 3.9, "Sn–Sn": 3.95, "Mg–Sn": 3.97}, "lowest_mixture_of_other_formulas": [{"formula": "MgPd3", "space_group": "I4/mmm", "share_of_atoms": 0.8, "formation_energy_eV_per_atom": -0.471, "structure_is_from": "the Materials Project"}, {"formula": "Pd3Sn", "space_group": "Pm-3m", "share_of_atoms": 0.2, "formation_energy_eV_per_atom": -0.5, "structure_is_from": "the Materials Project"}], "energy_above_that_mixture_meV_per_atom": 12}, "notes_on_the_results": {"notes": ["The relaxed crystal is itself among the listed phases, one from Alexandria.", "No lower state came from starting with parallel or opposed spins."]}, "run_times": {"relaxation_and_ground_state": ["The learned potential PET-MAD, first guess at the structure, which DFT may not use (20 atoms): 13 s on 4 vCPUs (AMD EPYC).", "r²SCAN single point, 18 runs (20 atoms): from 33 s (32 k-points, spin-polarised) to 69 s (100 k-points, spin-polarised, light settings) on 4 vCPUs, summing to 18 min.", "r²SCAN single point, 5 runs (20 atoms): from 32 s (864 k-points) to 59 s (100 k-points, spin-polarised, light settings) on 16 vCPUs (Intel Xeon), summing to 3.8 min.", "r²SCAN relaxation (20 atoms, 128 k-points, 4 steps): 18 s on 16 vCPUs (Intel Xeon).", "r²SCAN single point with band energies (20 atoms, 144 k-points, bands at 96 k-points): 31 s on 16 vCPUs (Intel Xeon).", "r²SCAN single point with density of states (20 atoms, 98 k-points, 784-point k-mesh for the density of states): 31 s on 16 vCPUs (Intel Xeon).", "r²SCAN+SOC single point with density of states (20 atoms, 98 k-points, 784-point k-mesh for the density of states): 1.9 min on 16 vCPUs (Intel Xeon).", "Together these used 3.0 vCPU-hours."]}}